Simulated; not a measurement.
{"material": "amorphous Si₈₈B₁₂ oxynitride with 80% N", "family": "silicate glasses and oxynitrides", "design": {"base": "Si", "second": "B", "second_percent": 12, "third": null, "third_percent": 0, "fourth": null, "fourth_percent": 0, "nitrogen": 80}, "nominal_atomic_percent": {"B": 5.03, "N": 46.47, "O": 11.62, "Si": 36.89}, "method": "The learned potential PET-MAD-S 1.6 cooled 6 melts of about 99 atoms (starting temperature 4000 to 4200 K) at 110 to 120 K/ps, with its pressure corrected to DFT's, to 45% of their starting temperature, and then to 300 K in a few ps. r²SCAN+rVV10 then relaxed each glass's atoms and volume at 0 K. Springs kept the hot anions from pairing. So fast a quench leaves more disorder than a real glass has, and the composition may really crystallise or unmix. VASP then calculated the cells in r²SCAN+rVV10 at one k-point, without spin. A cell counts as relaxed if no force is over 0.15 eV/Å. A learned potential proposes how the ions follow a strain or a field, and directions in which it slides are pinned. That can leave one cell's modulus a fifth too high. The moduli are Voigt's averages, an upper bound. Neighbours are counted within 1.32 times the cation's usual distance to its three nearest anions, and their means are over the cations. The mean bond length averages each kind of bond's median. The formation energy is from the elements' crystals and molecules, whose runs had their own cutoff and k-meshes, with no correction. The electrons' responses are plain r²SCAN's. The spectrum is of independent electrons on a finer mesh, with the empty bands raised by HSE06's shift. Tauc's line is fitted where α is 30,000 to 200,000 per cm, and no gap is given where it ends well below the cells' lowest transitions. The index is at 633 nm, from ε∞ in a finite field, with that spectrum's dispersion.", "check_against_measurements": {"summary": "Against measurements on dense films and bulk glasses of oxides and oxynitrides, this method's mean error, and its root-mean-square error in a change, were: density 1% low and 5% (45 cases); Young's modulus 18% low and 21% (29 cases); index 1% high and 3% (34 cases); dielectric constant κ 3% low and 37% (76 cases); Tauc gap 13% low and 23% (31 cases, and 1 with no value). Over amorphous materials of all sorts, they were 1% high and 2% for 50 bond lengths, and 1% high and 13% for 53 coordination numbers. No formation energy or thermal conductivity was compared.", "properties": {"density": {"bar": "met", "least_change_taken_as_resolved": "12%"}, "Young's modulus": {"bar": "missed, with an error in a change of 21% (23% among films), against a bar of 11% and 64% for predicting no change", "least_change_taken_as_resolved": "26%"}, "refractive index": {"bar": "missed, with an error in a change of 4.1% among films, against a bar of 3.5% and 19% for predicting no change", "least_change_taken_as_resolved": "7%"}, "dielectric constant κ": {"bar": "missed, with an error in a change of 37% (45% among films), against a bar of 15% and 90% for predicting no change", "least_change_taken_as_resolved": "45%"}, "Tauc gap": {"bar": "missed, with an error in a change of 23%, against a bar of 9% and 39% for predicting no change", "least_change_taken_as_resolved": "26%"}, "mean bond length": {"bar": "missed, with an error in a change of 2.7% among films, against a bar of 2% and 22% for predicting no change", "least_change_taken_as_resolved": "4%"}, "mean coordination number": {"bar": "missed, with an error in a change of 13% (15% among films), against a bar of 10% and 69% for predicting no change", "least_change_taken_as_resolved": "17%"}}}, "density_g_per_cm3": {"mean": 2.944, "standard_error": 0.055, "cells": 6}, "youngs_modulus_gpa": {"mean": 236.558, "standard_error": 8.634, "cells": 6}, "refractive_index": {"mean": 1.956, "standard_error": 0.022, "cells": 4}, "static_dielectric_constant": {"mean": 7.807, "standard_error": 0.322, "cells": 4}, "tauc_gap_ev": {"mean": 4.689, "standard_error": 0.098, "cells": 4}, "mean_coordination": {"mean": 3.92, "standard_error": 0.023, "cells": 6}, "mean_bond_length_angstrom": {"mean": 1.699, "standard_error": 0.001, "cells": 6}, "formation_energy_ev_per_atom": {"mean": -1.367, "standard_error": 0.01, "cells": 6}, "reuss_lower_bound_on_youngs_modulus_gpa": 230.735, "neighbours": {"B": {"N": {"number": 2.633, "median_distance_angstrom": 1.461}, "O": {"number": 0.5, "median_distance_angstrom": 1.369}}, "N": {"B": {"number": 0.286, "median_distance_angstrom": 1.461}, "Si": {"number": 2.728, "median_distance_angstrom": 1.74}}, "O": {"B": {"number": 0.217, "median_distance_angstrom": 1.369}, "Si": {"number": 1.87, "median_distance_angstrom": 1.64}}, "Si": {"N": {"number": 3.438, "median_distance_angstrom": 1.74}, "O": {"number": 0.589, "median_distance_angstrom": 1.64}}}, "spectrum": {"note": "Near and below the gap it includes the defect states that so fast a quench leaves.", "photon_energy_ev": [3.7, 4.2, 4.7, 5.2, 5.7, 6.2, 6.7, 7.2, 7.7], "epsilon_2": [0.003, 0.023, 0.064, 0.168, 0.458, 0.799, 1.306, 1.832, 2.4]}, "notes_on_the_results": {"remarks": ["HSE06's highest filled and lowest empty levels at Γ, which may be a defect's, lie 3.96, 4.82, 4.52, 3.77 eV apart in the cells. It puts the six levels on each side of the gap 0.91 eV further apart, on average, than r²SCAN does.", "Tauc's line is fitted to the cells' mean r²SCAN spectrum of independent electrons, raised by that much, where α is 30,000 to 200,000 cm⁻¹. α first reaches 10,000 cm⁻¹ at 5.00 eV and 100,000 cm⁻¹ at 6.15 eV.", "The cells' own indices are 1.906, 2.011, 1.967, 1.937, and those cells' mean density is 2.957 g/cm³."]}, "run_times": ["melt and quench on the learned potential PET-MAD-S 1.6 (with VASP's single points, to correct its pressure), 6 runs (98 to 100 atoms): 10,245 to 10,602 s each on 4 vCPUs (AMD EPYC).", "r²SCAN+rVV10 relaxation in VASP, 6 runs (98 to 100 atoms): 248 to 352 s each on 16 vCPUs (AMD EPYC).", "r²SCAN response to a field in VASP, 4 runs (98 to 100 atoms): 665 to 1,272 s each on 16 vCPUs (AMD EPYC).", "r²SCAN+rVV10 force constants in VASP, 4 runs (98 to 100 atoms): 385 to 888 s each on 16 vCPUs (AMD EPYC).", "r²SCAN+rVV10 elastic constants in VASP, 6 runs (98 to 100 atoms): 385 to 816 s each on 16 vCPUs (AMD EPYC, Intel Xeon).", "HSE06 levels in VASP, 4 runs (98 to 100 atoms): 88 to 172 s each on 16 vCPUs (AMD EPYC).", "r²SCAN optical spectrum in VASP, 4 runs (98 to 100 atoms): 206 to 525 s each on 16 vCPUs (AMD EPYC, Intel Xeon)."]}